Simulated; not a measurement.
{"formula": "LiVO3", "space_group": "C2/c", "property": "electric field gradients and quadrupole couplings", "method": {"name": "r²SCAN", "program": "dft", "known_error": "In our tests on 74 crystals, 83 quadrupole couplings of various elements lay typically 10% from the measured ones, and within 25% four times in five, though small ones can be far off."}, "notes": ["The gradients are for atoms at rest. Vzz is the tensor's principal value of largest size. A coupling is the size of eQVzz/h, for the isotope's tabulated quadrupole moment Q (Stone, IAEA, INDC(NDS)-0833, 2021). A site's number counts its element's sites in the structure's order.", "The remaining notes are on the crystal's structure and ground state.", "In a chromate or an alkali metal's vanadate, the gap in r²SCAN can be too wide, as four were by 15 to 23% in our tests."], "structure": {"cell": {"a": 10.228, "b": 8.348, "c": 5.838, "beta": 111.24}, "sites": [["Li", "4e", 0, 0.0794, 0.25], ["Li", "4e", 0, 0.7214, 0.25], ["V", "8f", 0.2149, 0.4047, 0.2357], ["O", "8f", 0.1119, 0.1116, 0.6635], ["O", "8f", 0.1475, 0.4707, 0.9224], ["O", "8f", 0.1478, 0.2266, 0.221]], "relaxed_in": "r²SCAN", "starting_structure": "a calculated one from the Materials Project"}, "values": {"sites": {"Li1": {"Vzz_1e21_V_per_m2": 0.111, "asymmetry": 0.3, "isotope": "7Li", "quadrupole_coupling_size_MHz": 0.107, "highest_NQR_line_MHz": 0.054}, "Li2": {"Vzz_1e21_V_per_m2": 0.165, "asymmetry": 0.35, "isotope": "7Li", "quadrupole_coupling_size_MHz": 0.16, "highest_NQR_line_MHz": 0.082}, "V": {"Vzz_1e21_V_per_m2": -3.24, "asymmetry": 0.8, "Vzz_axis": "at 52° to its shortest bond (to O)", "isotope": "51V", "quadrupole_coupling_size_MHz": 4.07, "highest_NQR_line_MHz": 0.813}, "O1": {"Vzz_1e21_V_per_m2": -3.3, "asymmetry": 0.18, "isotope": "17O", "quadrupole_coupling_size_MHz": 2.04, "highest_NQR_line_MHz": 0.609}, "O2": {"Vzz_1e21_V_per_m2": 3.72, "asymmetry": 0.48, "isotope": "17O", "quadrupole_coupling_size_MHz": 2.3, "highest_NQR_line_MHz": 0.664}, "O3": {"Vzz_1e21_V_per_m2": -2.4, "asymmetry": 0.54, "isotope": "17O", "quadrupole_coupling_size_MHz": 1.48, "highest_NQR_line_MHz": 0.424}}}, "ground_state": {"method": "r²SCAN", "program": "dft", "energy_above_hull_meV_per_atom": 0, "magnetic_order": "none"}, "notes_on_the_results": {"notes": ["By Löwdin's projections, V's d orbitals hold 3.27 electrons, and dxy + dx²−y² − (dxz + dyz)/2 − dz² is −0.15, with z along the axis of Vzz. These counts move charge from anions to cations, so they compare only between sites with like neighbours, and to about 0.03 electron. A positive imbalance makes Vzz more positive, but uneven p orbitals, which aren't counted, often outweigh it."]}, "run_times": {"this_property": ["r²SCAN single point with electric field gradients (20 atoms, 175 k-points): 10 s on 16 vCPUs (AMD EPYC).", "r²SCAN single point (20 atoms, 175 k-points): 9 s on 16 vCPUs (AMD EPYC).", "Together these used 5.1 vCPU-minutes."]}}